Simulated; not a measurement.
{"formula": "La6Mg2CoN", "space_group": "I4/m", "property": "Bader charges", "method": {"name": "r²SCAN, with Bader's analysis of the density", "program": "our DFT code", "known_error": "In our tests on over 100 crystals, our DFT code's and VASP's mean charges of an element differed by 0.01 e in the median, and by about 0.3 e at most, in perchlorates, where our DFT code's match a calculation with all the electrons."}, "notes": ["A Bader charge is not an oxidation state: in a salt it's usually smaller, and in an alloy it also counts how the atoms share the space.", "Our own script averages the atoms' charges, and gives any maximum of the density on a bond between two like atoms of a non-metal or metalloid to those atoms.", "Electrons between the atoms, as in an electride, count as an atom's unless the density has a maximum there."], "values": {"mean_charges_e": {"La": 0.91, "Mg": -1.01, "Co": -1.61, "N": -1.81}, "mean_basin_volumes_Å3": {"La": 30.4, "Mg": 39.2, "Co": 25.0, "N": 15.3}}, "structure": {"cell": {"a": 7.524, "c": 10.646}, "sites": [["La", "4e", 0, 0, 0.2482], ["La", "8h", 0.2301, 0.2975, 0], ["Mg", "4d", 0, 0.5, 0.25], ["Co", "2a", 0, 0, 0], ["N", "2b", 0, 0, 0.5]], "relaxed_in": "r²SCAN", "starting_structure": "a calculated one from the Alexandria database"}, "ground_state": {"method": "r²SCAN", "program": "our DFT code", "energy_above_hull_meV_per_atom": 99, "magnetic_order": "none"}, "run_times": {"this_property": ["Our DFT code, r²SCAN single point with Bader charges (10 atoms, 300 k-points): 39 s on 4 vCPUs (AMD EPYC)."]}}